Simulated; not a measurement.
{"property": "XPS core-level shifts at a defect", "host": "cuprite Cu₂O", "formula": "Cu2O", "space_group": "Pn-3m", "defect": "Cl on a site of O", "symbol": "Cl_O(+1)", "charge": 1, "series": ["Core-level shifts of the host's atoms around a guest on a site of O in cuprite Cu₂O"], "method": "Every value is calculated by DFT, and not measured, in the plane-wave PAW program VASP 6.6.1. The cell has 120 sites, on a lattice from r²SCAN in our DFT code, with one mean-value k-point, a cutoff of 410 eV, a finer grid for the density than usual and the PAW files Cl_GW, Cu and O. The start is the lowest state of this charge in an earlier search of many sites, shapes and spins, in r²SCAN and HSE06. Its relaxation is in the meta-GGA r²SCAN, as a closed shell. That state's bonds, charges and core levels are used to choose at most three atoms, within 5.5 Å of the defect. On that structure, r²SCAN, the screened hybrid HSE06 and the GGA PBEsol give each one's binding energy as the difference of two total energies (ΔSCF), without and with a whole core hole. Its electron leaves the cell, the valence electrons relax, and the atoms and the other core electrons are held. The hole has no spin, and there is no spin–orbit coupling. Such an energy holds a constant of the PAW file, so only its shift is given, from a reference in the same supercell. Our own code aligns each cell with the perfect one by its far atoms' core levels, and takes out the potential of a charged defect's images, as Kumagai and Oba's point charges (Phys. Rev. B 89, 195205) in the crystal's calculated static permittivity. Bader charges are from critic2, with the smooth valence density summed in the whole density's basins, so they can differ from all-electron ones. The warm-ups start from neutral atoms' density, which in a charged cell draws a harmless warning from VASP's mixer (BRMIX).", "definitions": "A positive shift is to a higher binding energy. It's that between two peaks of one sample, with one Fermi level, in the limit of few defects. A defect that moves the Fermi level also moves all the peaks together, which isn't counted. A charged defect's own potential is counted, with no screening by free carriers or by a nearby defect of the other sign. The initial-state part is from the Kohn–Sham core level in the ground state, and the screening part is the rest, which is negative where the electrons screen the hole better than at the reference. The final state is the one that an SCF with a closed shell reached, and there are no satellites, widths or intensities. Few atoms lie beside a dilute defect, so a shift doesn't show that its peak could be seen. A small v is a vacancy.", "lab_check": "This method missed its lab check, whose mark was a mean miss of 25%. On 36 shifts of a host's atom with one or two known bonds changed, r²SCAN's mean miss was 0.63 eV, or 56% of the measured shifts' mean size (59% in HSE06 and 52% in PBEsol). Of the 34 that were measured at 0.3 eV or more, it gave 33 the right sign and 1 almost no shift, but it gave the smaller shift of Si–H in silicon the wrong sign. All are lines of O, C, Si, Ge or As, so no metal's line was checked, and none was measured at a lone defect in a bulk crystal. They are of the same bond at a surface, at an interface or in a film, where its strain, screening and charge differ. Our shift was too large in 13 of the 14 where our defect was charged (mostly O–H), and too small in 15 of the 22 where it was neutral. On 6 shifts between two forms of a guest, mostly in heavily doped or implanted samples, r²SCAN's mean miss was 2.55 eV (89%), with every sign right. Most of that miss is from two shifts in SiO₂ between forms of opposite charge, which it made about 2.5 times too large.", "known_error": "In our tests in r²SCAN, a cell about twice as large moved 35 shifts at 16 charged defects by a mean 0.02 eV (1.5% of their mean size) and at most 0.08, and 12 shifts at 6 neutral ones by a mean 0.04 eV (6%) and at most 0.15, at a deep defect in silicon. A cutoff of 600 eV with harder PAW files for the light elements moved 20 shifts by a mean 0.01 eV (0.7%). Like atoms' core levels in the perfect cells differ by up to 0.04 eV, and mostly by under 0.01, so a shift of under 0.1 eV means little. Searching 61 defects again, with three times the random moves, found a lower state at 7 of their 183 stable charges (4%).", "notes": ["Cl's own line isn't given, as this defect is the reference for Cl's other forms in this crystal."], "lines": [{"line": "Cu 2p", "atom": "Cu3", "which": "the Cu whose bonds the defect changes most, or one of several such, which is on or near a site of its own, 2.1 Å from the nearest part of the defect", "neighbours_in_r²SCAN": "1 O at 1.83 Å and 1 Cl at 2.13 Å", "Bader_charge_in_r²SCAN_e": 0.5, "against": "the line of Cu in the perfect crystal", "shift_eV": {"r²SCAN": 1.11, "HSE06": 1.24, "PBEsol": 1.05}, "agreement_between_methods": "The three methods agree on the sign. They span 0.19 eV, or 17% of their mean size.", "parts_in_r²SCAN_eV": {"initial_state": 0.89, "screening": 0.22}, "alignment_and_images_included_in_r²SCAN_eV": 0.52, "reference_sites_in_r²SCAN": [{"neighbours": "2 O at 1.84 Å", "Bader_charge_e": 0.55}]}, {"line": "O 1s", "atom": "O18", "which": "of the O at and around the defect, the one with the largest initial-state shift, which is on or near a site of its own, 3.6 Å from the nearest part of the defect", "neighbours_in_r²SCAN": "4 Cu at 1.83 to 1.84 Å", "Bader_charge_in_r²SCAN_e": -1.1, "against": "the line of O in the perfect crystal", "shift_eV": {"r²SCAN": 0.55, "HSE06": 0.6, "PBEsol": 0.53}, "agreement_between_methods": "The three methods agree on the sign. They span 0.07 eV, or 12% of their mean size.", "parts_in_r²SCAN_eV": {"initial_state": 0.54, "screening": 0.01}, "alignment_and_images_included_in_r²SCAN_eV": 0.5, "reference_sites_in_r²SCAN": [{"neighbours": "4 Cu at 1.84 Å", "Bader_charge_e": -1.1}]}], "structure_in_r²SCAN": {"shape": "One Cl lies on a 4-fold site of O, with 4 Cu at 2.13 Å.", "largest_force_eV_per_Å": 0.03, "triplet_above_the_closed_shell_at_this_structure_and_k_point_eV": 1.01, "nearest_and_most_shifted_atoms": {"columns": "atom, x, y and z (Å from the defect's middle), Bader charge (e), and initial-state shift (eV; Cu 2p and O 1s) from its own site in the perfect crystal, or for one of the defect's own atoms from its reference", "rows": ["Cl1 0.000 0.000 0.000 -0.55 –", "Cu2 -1.233 1.254 -1.201 +0.50 +0.89", "Cu3 -1.238 -1.253 1.196 +0.50 +0.89", "Cu4 1.229 -1.197 -1.262 +0.50 +0.88", "Cu5 1.227 1.197 1.266 +0.50 +0.88", "Cu6 3.177 1.052 -1.051 +0.56 +0.60", "Cu7 3.177 -1.053 1.051 +0.56 +0.60", "Cu8 1.044 -1.052 3.188 +0.56 +0.59", "Cu9 1.043 1.053 -3.188 +0.56 +0.59", "Cu10 1.036 3.195 -1.045 +0.56 +0.57", "Cu11 -3.188 -1.049 -1.050 +0.56 +0.59", "Cu12 1.037 -3.195 1.045 +0.56 +0.57", "Cu13 -3.189 1.050 1.051 +0.56 +0.58", "Cu14 -1.051 1.046 3.193 +0.56 +0.59", "Cu15 -1.051 -1.045 -3.193 +0.56 +0.59", "Cu16 -1.057 -3.189 -1.052 +0.56 +0.60", "Cu17 -1.057 3.191 1.052 +0.56 +0.60", "O18 2.070 2.088 -2.078 -1.10 +0.54"]}, "primitive_cell_Å": ["4.2470 0.0000 0.0000", "0.0000 4.2470 0.0000", "0.0000 0.0000 4.2470"], "supercell_matrix": [[-2, 1, 2], [2, -2, 1], [2, 1, 2]], "nearest_image_Å": 12.7}, "run_times": ["r²SCAN relaxation in VASP, with core levels and a triplet's single point (120 atoms): 814 s on 16 vCPUs (AMD EPYC).", "r²SCAN relaxation of the perfect cell in VASP, with core levels (120 atoms): 454 s on 16 vCPUs (AMD EPYC).", "r²SCAN single point in VASP, and its Bader charges in critic2, 2 runs (120 atoms): 377 to 458 s each on 16 vCPUs (AMD EPYC, Intel Xeon).", "r²SCAN single points without a core hole and with each, in VASP, from a semilocal warm-up, 3 runs (120 atoms): 741 to 922 s each on 16 vCPUs (AMD EPYC).", "HSE06 single point without a core hole, in VASP, from a semilocal warm-up, 2 runs (120 atoms): 1,612 to 2,066 s each on 16 vCPUs (AMD EPYC, Intel Xeon).", "HSE06 single point with a core hole, in VASP, from a semilocal warm-up, 4 runs (120 atoms): 1,105 to 2,310 s each on 16 vCPUs (AMD EPYC, Intel Xeon).", "PBEsol single points without a core hole and with each, in VASP, from a semilocal warm-up, 3 runs (120 atoms): 308 to 586 s each on 16 vCPUs (AMD EPYC).", "PBEsol single point without a core hole, in VASP, from a semilocal warm-up (120 atoms): 175 s on 16 vCPUs (AMD EPYC)."]}